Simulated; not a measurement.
{"title": "Dissociative adsorption, on bare Ir(111): Ru(EtCp)₂ dissociates at a C–H bond of an ethyl's CH₃", "sort": "dissociative adsorption", "process": "Steps of this sort occur in chemical vapour and atomic layer deposition. These molecules and this surface are one of many combinations that were calculated for comparison, and need not be a working process.", "equation": "Ru(EtCp)₂ → C₁₄H₁₇Ru* + H*", "notation": "A star marks what is bound to the surface. EtCp is ethylcyclopentadienyl.", "surface": "bare Ir(111)", "molecules": ["Ru(EtCp)₂, bis(ethylcyclopentadienyl)ruthenium"], "series": [{"series": "on several surfaces: Ru(EtCp)₂ dissociates at a C–H bond of an ethyl's CH₃", "what_changes": "the surface", "here": "bare Ir(111)"}], "method": {"slab": "The slab was cut from the bulk crystal, with 4 atomic layers. The lowest 2 are held at the bulk's places. The cell has r²SCAN+rVV10's own lattice constants. For this record DFT relaxed all but the 32 held atoms of the slab's 64 (Ir₆₄), in a periodic cell of 10.84 by 10.84 Å at 120° (1.02 nm²) that is 27.5 Å high.", "dft": "Plane-wave PAW DFT in our DFT code, with a cutoff of 570 eV (around which the plane waves fade out), a 3×3 mesh of k-points shifted from Γ by 0.5 and 0.5 of a step, Gaussian smearing of 0.2 eV and a dipole correction. Each gas is one molecule in a box, at the same cutoff. Structures were converged on r²SCAN+rVV10's own forces, to 0.03 eV/Å unless a doubt says otherwise, by our optimiser, in which a learned potential only chooses the next point. Each energy is then a single point with a search for lower electronic states, magnetic ones included. The values in rev-vdW-DF2 and RPBE are such single points on r²SCAN+rVV10's structures, and not those methods' own minima or saddles. RPBE has no dispersion term, so can put a state that dispersion binds, as it does a large adsorbed molecule, far too high.", "search": "Paths were searched with the potential PET-MAD (PET-MAD-S 1.6, learned from r²SCAN without spin), with D3(BJ) added. From 2 choices of reacting atoms it relaxed 224 poses with the bonds half made, tried to climb from 32 of them to saddles, and drove the bonds from 20 other starts, and found 52 paths, repeats included. The choices were of these sorts: over one Ir atom; with the molecule's H brought to an Ir atom bonded to nine Ir, and its C to an Ir atom bonded to nine Ir. A second learned potential made 166 further searches for saddles and relaxed 200 poses of the adsorbed gas. 10 of the lowest paths were then tried in DFT. The record gives one that runs downhill from the gas if there is one, and otherwise the lowest, preferring those without side reactions. Each saddle has a negative curvature in DFT, and was followed down on both sides. A lower path, or another reaction altogether, may exist. Any barrier between the gas and the path's start wasn't searched for in DFT.", "zero_point_terms": "They are harmonic, from the vibrations of 9 atoms at and around the reacting bonds, with all the others held. Each is for r²SCAN+rVV10's own states, and needn't suit a method whose value is between others. None is given for a value whose free molecule isn't wholly among those atoms.", "warnings": "The optimiser's points go through the program's interface for dynamics, which can warn of a trajectory's energy whenever the search jumps to an unrelated structure. A real change of electronic state at a given structure shows against its single point, and is then listed as a doubt."}, "known_errors": ["This sort of step missed our check against measurements. Against 10 barriers from the gas to the dissociation of H₂, CH₄ and NH₃ on elemental metals, derived from experiments, r²SCAN+rVV10 was off by 0.34 eV on average (55% of their mean size), and too low in 9. Of 24 differences over 0.3 eV between those cases, r²SCAN+rVV10 had the right sign in 24, and was off by 0.26 eV (35%) on average. Most of the references are for a rigid face, where ours relaxes. That of H₂ on Ru is on the way in from the gas, where ours is a later saddle. No precursor was checked.", "In 97 random steps of this kind, searched with one potential, a second search with twice the tries found a path more than 0.1 eV lower, or one with no barrier, in 16, where barriers averaged 0.9 eV. Three slower ones hadn't ended, and neither search can find a mechanism that wasn't among its routes.", "On our structures, mostly of non-metals, VASP's single points repeated 133 of r²SCAN+rVV10's barriers to 0.008 eV on average (1% of their mean size), and 159 reaction energies to 0.012 eV (1%). A finer k-mesh moved such values by under 0.01 eV on average (under 1%), and by 0.17 eV at most.", "Energies are electronic ones, extrapolated to no smearing, with no zero-point, thermal or entropy terms and no spin–orbit coupling. They hold for this slab and coverage, and the slab's size wasn't varied for this case."], "doubts": ["Some of these results are doubtful; see the notes after them."], "reacting_bonds": {"site_and_mechanism": "with the molecule's H brought to an Ir atom bonded to nine Ir, and its C to an Ir atom bonded to nine Ir (as the search began, since a pair that it drew together doesn't meet on the path)", "bonds_to_break": ["H76–C69"], "pairs_that_the_search_drew_together": ["H76–Ir52", "C69–Ir51"]}, "outcome": "One saddle was found on the path.", "values": [{"quantity": "barrier", "definition": "The energy of the saddle less that of the adsorbed complex.", "eV": {"r²SCAN+rVV10": 0.76, "rev-vdW-DF2": 0.87, "RPBE": 1.35}, "agreement": "The slab's 2 methods with dispersion span 0.11 eV, or 14% of r²SCAN+rVV10's value.", "zero_point_term_to_add_eV": {"r²SCAN+rVV10": -0.14}}, {"quantity": "saddle's energy from the gas", "definition": "The energy of the saddle less that of the reactants apart. It's negative where the saddle lies below the gas's level.", "eV": {"rev-vdW-DF2": -0.17, "RPBE": 2.02}}, {"quantity": "reverse barrier, with further reactions", "definition": "The energy of the saddle less that of the path's end. It isn't that of the equation as written, since other bonds have changed too (in the path's end, Ir52–C70 and Ru65–H79 formed, and C70–H79 parted).", "eV": {"r²SCAN+rVV10": 0.65, "RPBE": 0.5}, "zero_point_term_to_add_eV": {"r²SCAN+rVV10": 0.01}}, {"quantity": "largest rise", "definition": "Each method's own largest rise from one state to a later one, between the reactants and the products, among the states that it calculated. In r²SCAN+rVV10 it's from the adsorbed complex to the saddle.", "eV": {"r²SCAN+rVV10": 0.76, "rev-vdW-DF2": 0.87, "RPBE": 2.02}, "agreement": "The slab's 2 methods with dispersion span 0.11 eV, or 14% of r²SCAN+rVV10's value.", "zero_point_term_to_add_eV": {"r²SCAN+rVV10": -0.14}}, {"quantity": "adsorption energy", "definition": "The energy of the adsorbed complex less that of the reactants apart. It's negative where the gas binds, before it reacts. Only places near the reacting sites were searched.", "eV": {"r²SCAN+rVV10": -1.38, "rev-vdW-DF2": -1.03, "RPBE": 0.67}, "agreement": "The slab's 2 methods with dispersion agree on the sign, and span 0.35 eV, or 25% of r²SCAN+rVV10's value. RPBE, without dispersion, has the opposite sign to r²SCAN+rVV10."}, {"quantity": "reaction energy, with further reactions", "definition": "The energy of the path's end less that of the reactants apart. It's negative where the step releases energy. The product is the minimum in which this path ends, and may not be the lowest. It isn't that of the equation as written, since other bonds have changed too (in the path's end, Ir52–C70 and Ru65–H79 formed, and C70–H79 parted).", "eV": {"r²SCAN+rVV10": -1.26, "rev-vdW-DF2": -0.78, "RPBE": 1.52}, "agreement": "The slab's 2 methods with dispersion agree on the sign, and span 0.48 eV, or 38% of r²SCAN+rVV10's value. RPBE, without dispersion, has the opposite sign to r²SCAN+rVV10."}, {"quantity": "reaction energy to the lowest product found", "definition": "The same equation's energy, to the lowest product of a separate search over sites and conformers, which a learned potential proposed and DFT relaxed. No path to that product was calculated. Its route or site, before it relaxed: over one Ir atom. In it C69 is bonded to H77, H78, C68 and Ir52; H76 is bonded to Ir57, Ir56 and Ir53.", "eV": {"r²SCAN+rVV10": -1.31, "rev-vdW-DF2": -0.83, "RPBE": 1.28}, "agreement": "The slab's 2 methods with dispersion agree on the sign, and span 0.48 eV, or 37% of r²SCAN+rVV10's value. RPBE, without dispersion, has the opposite sign to r²SCAN+rVV10."}], "rate_constants": {"about": "log₁₀ of rates in s⁻¹ over one saddle at one site, by harmonic transition-state theory. Each takes its method's energies, and r²SCAN+rVV10's quantum vibrations of the atoms that the zero-point terms cover, with those under 50 cm⁻¹ raised to that. The spread is that of the methods with dispersion. It isn't the whole error, since tunnelling, other paths, anharmonic motion and the other atoms' entropy are left out. None is given where a barrier is too low for the theory, or from a molecule that the method binds by under 3kT. They haven't been checked against measurements, and aren't rates of growth or etching.", "tables": [{"of": "From the adsorbed complex over the saddle. The molecule can desorb instead, so this doesn't rank gases by how readily they react.", "rates": [{"celsius": 100, "log10_per_second": {"r²SCAN+rVV10": 3.8, "rev-vdW-DF2": 2.4, "RPBE": null}, "spread_in_decades": 1.4}, {"celsius": 200, "log10_per_second": {"r²SCAN+rVV10": 5.7, "rev-vdW-DF2": 4.5, "RPBE": null}, "spread_in_decades": 1.2}, {"celsius": 300, "log10_per_second": {"r²SCAN+rVV10": 6.9, "rev-vdW-DF2": 5.9, "RPBE": null}, "spread_in_decades": 1.0}, {"celsius": 400, "log10_per_second": {"r²SCAN+rVV10": 7.7, "rev-vdW-DF2": 6.9, "RPBE": null}, "spread_in_decades": 0.8}]}]}, "states": {"about": "All of these are r²SCAN+rVV10's, unless a key names another method. An atom's number is its place in the cell, and a bonded neighbour is any atom within about 1.3 times the sum of the covalent radii, which at a saddle can be a mere contact. Energies count from the surface before the step, with any arriving gas far away. An imaginary wavenumber is from DFT's curvature along a direction that the optimiser's model gave, so its size is a lower limit. Stiff vibrations are the harmonic ones above 1300 cm⁻¹, of the atoms around the reacting bonds alone. Where a molecule has no bound empty level, its LUMO is a state of its box. A d band's centre is taken from 10 eV below the Fermi level to 5 eV above. The dipole is the whole cell's, and is positive where its positive end is on top.", "in_order": [{"state": "the surface before the step", "is": "a minimum", "bonded_neighbours_Å": {"Ir51": "9 Ir at 2.68 to 2.71", "Ir52": "9 Ir at 2.68 to 2.71"}, "bader_charges_e": {"Ir51": -0.07, "Ir52": -0.07}, "work_function_eV": 5.63, "d_band_centres_from_the_fermi_level_eV": {"Ir51": -2.39, "Ir52": -2.39}, "dipole_e_Å": 0.01}, {"state": "the arriving gas", "is": "a molecule of RuC₁₄H₁₈", "lengths_Å": {"H76–C69": 1.09}, "bonded_neighbours_Å": {"C69": "H77 1.09, H76 1.09, H78 1.09, C68 1.52", "H76": "C69 1.09"}, "bader_charges_e": {"C69": 0.05, "H76": -0.02}, "homo_lumo_gap_eV": {"r²SCAN+rVV10": 4.26}}, {"state": "the adsorbed complex", "is": "a minimum off the path, the lowest that was found with the gas whole and none of the step's bonds parted, which may lie at another site", "energy_eV": -1.38, "lengths_Å": {"H76–C69": 1.09, "C71–Ir62": 2.33, "H80–Ir62": 2.47}, "bonded_neighbours_Å": {"Ir62": "C71 2.33, 9 Ir at 2.71 to 2.74", "C69": "H77 1.09, H76 1.09, H78 1.09, C68 1.52", "C71": "H80 1.09, C72 1.46, C70 1.46, Ru65 2.21, Ir62 2.33", "H76": "C69 1.09", "H80": "C71 1.09"}, "bader_charges_e": {"Ir62": 0.04, "C69": 0.04, "C71": -0.22, "H76": -0.02, "H80": 0.1, "sum over the atoms from the gas": 0.19}, "work_function_eV": 3.98, "dipole_e_Å": 0.94, "other_bonds_since_the_reactants": "Ir62–C71 formed"}, {"state": "the path's start", "is": "a minimum", "energy_eV": -1.36, "lengths_Å": {"H76–C69": 1.1, "H76–Ir52": 4.12, "C69–Ir51": 3.59}, "other_bonds_since_the_reactants": "Ir52–C70 and Ru65–H79 formed, and C70–H79 parted"}, {"state": "the saddle", "is": "a saddle", "lengths_Å": {"H76–C69": 1.5, "H76–Ir52": 3.02, "C69–Ir51": 2.27}, "imaginary_wavenumber_per_cm": 838, "stiff_vibrations_per_cm": [1320, 1436, 1444, 2106, 2952, 2998, 3018, 3044], "bonded_neighbours_Å": {"Ir51": "H76 1.62, C69 2.27, 9 Ir at 2.72 to 2.82", "Ir52": "H79 1.96, C70 2.25, 9 Ir at 2.72 to 2.77", "C69": "H77 1.09, H78 1.10, C68 1.52, Ir51 2.27", "H76": "Ir51 1.62"}, "bader_charges_e": {"Ir51": 0.02, "Ir52": 0.04, "C69": -0.12, "H76": 0.06, "sum over the atoms from the gas": 0.18}, "work_function_eV": 3.78, "dipole_e_Å": 1.05, "other_bonds_since_the_reactants": "Ir51–H76, Ir52–C70 and Ir52–H79 formed"}, {"state": "the path's end", "is": "a minimum", "energy_eV": -1.26, "lengths_Å": {"H76–C69": 2.53, "H76–Ir52": 3.28, "C69–Ir51": 2.13}, "stiff_vibrations_per_cm": [1311, 1431, 1438, 2852, 2963, 2983, 3032], "bonded_neighbours_Å": {"Ir51": "H76 1.89, C69 2.13, 9 Ir at 2.68 to 2.86", "Ir52": "C70 2.09, 9 Ir at 2.71 to 2.78", "C69": "H78 1.09, H77 1.10, C68 1.53, Ir51 2.13", "H76": "Ir56 1.81, Ir55 1.88, Ir51 1.89"}, "bader_charges_e": {"Ir51": 0.11, "Ir52": 0.09, "C69": -0.11, "H76": -0.12, "sum over the atoms from the gas": 0.01}, "work_function_eV": 3.42, "dipole_e_Å": 1.25, "other_bonds_since_the_reactants": "Ir51–H76, Ir52–C70, Ir55–H76, Ir56–H76 and Ru65–H79 formed, and C70–H79 parted"}]}, "structures": {"about": "Positions in Å of the reacting groups and the atoms that hold them, with the vacuum along +z. The slab is periodic in its plane, so two bonded atoms may be printed a cell apart. The minima and saddles are r²SCAN+rVV10's.", "the path's start": "Ir51 2.73 1.56 12.56; Ir52 1.36 3.91 12.75; Ir55 5.43 1.56 12.57; Ir56 4.08 3.91 12.57; Ru65 0.19 4.90 16.50; C66 1.85 3.60 17.11; C67 1.27 3.07 15.92; C68 0.75 1.67 15.84; C69 1.88 0.65 15.93; C70 1.41 4.08 14.84; C71 2.08 5.22 15.50; C72 2.35 4.91 16.85; H73 1.89 3.08 18.06; H74 0.03 1.50 16.64; H75 0.20 1.54 14.89; H76 2.66 0.86 15.19; H77 1.51 -0.36 15.73; H78 2.35 0.67 16.92; H79 0.17 4.53 14.76; H80 2.30 6.16 15.02; H81 2.83 5.56 17.56; C82 -1.62 6.11 16.17; C83 -2.03 4.86 16.75; C84 -3.08 3.96 16.18; C85 -2.82 2.47 16.32; C86 -1.40 4.78 18.02; C87 -0.63 5.96 18.22; C88 -0.78 6.80 17.07; H89 -1.91 6.47 15.18; H90 -4.03 4.22 16.67; H91 -3.22 4.21 15.12; H92 -2.63 2.17 17.35; H93 -1.96 2.18 15.71; H94 -3.68 1.90 15.95; H95 -1.49 3.96 18.72; H96 -0.02 6.19 19.09; H97 -0.31 7.75 16.90", "the saddle": "Ir51 2.72 1.54 12.75; Ir52 1.35 3.94 12.69; Ir55 5.45 1.56 12.56; Ir56 4.10 3.93 12.57; Ru65 0.49 4.77 16.78; C66 2.47 3.81 16.98; C67 1.76 3.22 15.90; C68 1.49 1.77 15.71; C69 2.64 1.09 14.98; C70 1.52 4.26 14.91; C71 2.04 5.50 15.47; C72 2.64 5.20 16.72; H73 2.81 3.28 17.86; H74 1.37 1.29 16.69; H75 0.56 1.62 15.14; H76 3.30 2.14 14.13; H77 2.47 0.02 14.86; H78 3.58 1.19 15.54; H79 0.47 4.27 14.41; H80 1.97 6.48 15.01; H81 3.14 5.92 17.36; C82 -1.41 5.82 16.68; C83 -1.69 4.43 16.94; C84 -2.53 3.55 16.07; C85 -2.43 2.06 16.37; C86 -1.07 4.10 18.18; C87 -0.42 5.27 18.69; C88 -0.65 6.34 17.77; H89 -1.73 6.36 15.81; H90 -3.57 3.88 16.15; H91 -2.26 3.74 15.02; H92 -2.82 1.82 17.36; H93 -1.40 1.72 16.31; H94 -3.01 1.50 15.63; H95 -1.08 3.13 18.65; H96 0.14 5.33 19.61; H97 -0.28 7.35 17.86", "the path's end": "Ir51 2.68 1.50 12.77; Ir52 1.34 3.94 12.71; Ir55 5.46 1.54 12.59; Ir56 4.08 3.95 12.60; Ru65 0.03 4.55 16.49; C66 1.96 3.64 17.01; C67 1.48 3.07 15.79; C68 1.27 1.63 15.55; C69 2.45 0.99 14.83; C70 1.38 4.15 14.79; C71 1.79 5.37 15.50; C72 2.15 5.04 16.83; H73 2.13 3.08 17.91; H74 1.12 1.13 16.52; H75 0.34 1.46 14.97; H76 4.11 2.42 13.57; H77 2.35 -0.10 14.90; H78 3.39 1.25 15.33; H79 0.07 4.30 14.72; H80 1.79 6.36 15.07; H81 2.49 5.74 17.58; C82 -2.07 5.14 16.15; C83 -2.06 3.84 16.78; C84 -2.70 2.61 16.23; C85 -2.31 1.31 16.91; C86 -1.41 4.01 18.04; C87 -1.05 5.39 18.19; C88 -1.47 6.09 17.02; H89 -2.47 5.34 15.16; H90 -3.79 2.75 16.28; H91 -2.48 2.55 15.15; H92 -2.63 1.29 17.95; H93 -1.23 1.17 16.88; H94 -2.77 0.47 16.39; H95 -1.23 3.23 18.76; H96 -0.54 5.82 19.03; H97 -1.34 7.14 16.80"}, "notes_on_the_results": {"doubts": ["Off the path, the search met a minimum at -1.44 eV in r²SCAN+rVV10, in which bonds have already changed (C71–H80 parted). So there may be an easier way, and no value counts from it.", "By the path's start, Ir52–C70 and Ru65–H79 formed, and C70–H79 parted too. The equation doesn't show that, and the energies include it.", "Another proposed path, which might be lower, came to nothing in DFT. It reacted in another way first."]}, "run_times": ["search for the step's paths with the learned potential PET-MAD and D3(BJ) (97 atoms): 3,114 s on 16 vCPUs (AMD EPYC).", "first guesses at the step's saddles with the learned potential PET-MAD and D3(BJ) (97 atoms): 182 s on 16 vCPUs (Intel Xeon).", "searches for saddles and their ends with a learned potential, and not DFT, 3 runs (97 atoms): 30 to 95 s each on one shared H100.", "turning groups about their bonds, with no energies: 2 s on 4 vCPUs (AMD EPYC).", "relaxations with a learned potential, and not DFT, 2 runs (97 atoms): 29 to 55 s each on one shared H100.", "checks of the proposed structures with the learned potential PET-MAD and D3(BJ), 2 runs (97 atoms): 25 to 326 s each on 8 vCPUs (AMD EPYC).", "r²SCAN+rVV10 relaxation in our DFT code, with the learned potential PET-MAD choosing the steps, 9 runs (64 to 97 atoms): 152 to 1,083 s each on 16 vCPUs (AMD EPYC).", "r²SCAN+rVV10 single point in our DFT code, with a search for lower electronic states, 12 runs (64 to 97 atoms): 895 to 1,621 s each on 16 vCPUs (AMD EPYC, Intel Xeon).", "r²SCAN+rVV10 relaxation of a molecule in our DFT code, with the learned potential PET-MAD choosing the steps (33 atoms): 173 s on 16 vCPUs (AMD EPYC).", "r²SCAN+rVV10 single point of a molecule in our DFT code, with a search for lower electronic states (33 atoms): 54 s on 16 vCPUs (AMD EPYC).", "r²SCAN+rVV10 search for saddles and their ends in our DFT code, with the learned potential PET-MAD choosing the steps (97 atoms): 14,975 s on 16 vCPUs (AMD EPYC).", "search for the lowest product with the learned potential PET-MAD and D3(BJ) (97 atoms): 422 s on 16 vCPUs (AMD EPYC).", "rev-vdW-DF2 single point in our DFT code, with a search for lower electronic states, 2 runs (64 to 97 atoms): 379 to 443 s each on 16 vCPUs (AMD EPYC).", "RPBE single point in our DFT code, with a search for lower electronic states, 2 runs (64 to 97 atoms): 446 to 748 s each on 16 vCPUs (AMD EPYC, Intel Xeon 6975P-C).", "rev-vdW-DF2 single point of a molecule in our DFT code, with a search for lower electronic states (33 atoms): 38 s on 16 vCPUs (Intel Xeon).", "RPBE single point of a molecule in our DFT code, with a search for lower electronic states (33 atoms): 30 s on 16 vCPUs (Intel Xeon).", "rev-vdW-DF2 single points on 3 structures in our DFT code, with a search for lower electronic states (97 atoms): 2,355 s on 16 vCPUs (Intel Xeon).", "RPBE single points on 3 structures in our DFT code, with a search for lower electronic states (97 atoms): 3,688 s on 16 vCPUs (Intel Xeon).", "r²SCAN+rVV10 force constants by finite differences in our DFT code, 5 runs (33 to 97 atoms): 234 to 4,427 s each on 16 vCPUs (AMD EPYC, Intel Xeon)."]}